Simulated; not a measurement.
{"formula": "Zr4NiSn", "space_group": "P4/mcc", "property": "relaxed structure and formation energy", "method": {"name": "r²SCAN", "program": "dft", "known_error": "On magnetic metals in our tests, it missed measured formation enthalpies by 0.08 eV per atom and volumes by 2% on average. Its competing phases and elements may have used any of our builds. Put on one zero, their energies agreed within 0.13 meV per atom in nine of ten, but about one magnetic run in fifty ended in another state."}, "notes": ["A learned potential took the relaxation's first steps, and DFT finished it. No distortion of lower symmetry was looked for, except any that an order of spins or orbitals brings, so the crystal may be unstable against one.", "The values with spin–orbit coupling rest on a further run, with no atom moved and the spins started along c. All the others leave it out.", "The hull is built from a list of measured and predicted phases of these elements, in the same method. Most of those were relaxed by a learned potential and then loosely by DFT, which in a few left the potential's cell as it was.", "In our tests the cohesive energies of 22 transition metals missed by 0.4 eV per atom on average, and a compound carries its elements' errors in proportion.", "The states at the Fermi level are averaged over about 0.1 eV.", "The formation energy is relative to ω-Zr (lower in r²SCAN than its usual form), ferromagnetic fcc Ni and grey Sn.", "Our list of phases has no other structure of this formula, so none was compared.", "r²SCAN puts grey tin, the reference for Sn, about 0.1 eV per atom too far below white tin, the metal (against the real difference in Mehl et al., arXiv:2010.07168). So a metal's formation energy can be about 0.1 eV too high for each Sn atom, as our fit to measured intermetallics also finds, with a wide scatter. That changes its energy above the hull only where elemental Sn is a competing phase."], "caution": "Some of these results are doubtful; see the notes after them.", "structure": {"cell": {"a": 6.693, "c": 5.593}, "sites": [["Zr", "8m", 0.1412, 0.3246, 0], ["Ni", "2a", 0, 0, 0.25], ["Sn", "2c", 0.5, 0.5, 0.25]], "relaxed_in": "r²SCAN", "before_relaxation": {"source": "a calculated one from the Alexandria database", "space_group": "P4/mcc", "cell": {"a": 6.725, "c": 5.598}, "sites": [["Zr", "8m", 0.14, 0.3253, 0], ["Ni", "2a", 0, 0, 0.25], ["Sn", "2c", 0.5, 0.5, 0.25]]}}, "values": {"formation_energy_eV_per_atom": -0.351, "energy_above_hull_meV_per_atom": 87, "cohesive_energy_eV_per_atom": 5.46, "band_gap_eV": 0.0, "states_at_fermi_level_per_eV_per_atom": 0.89, "unenhanced_sommerfeld_coefficient_mJ_per_K2_per_mol_of_atoms": 2.09, "density_g_per_cm3": 7.19, "volume_Å3_per_atom": 20.88, "magnetic_order": "ferromagnetic", "kind_of_order_is_decided_in_this_method": false, "net_moment_μB_per_formula_unit": 0.1, "formation_energy_with_spin_orbit_eV_per_atom": -0.353, "band_gap_with_spin_orbit_eV": 0.0, "states_at_fermi_level_with_spin_orbit_per_eV_per_atom": 0.89, "dimensions_of_bonding": 3, "is_polar": false, "nearest_neighbours_Å": {"Zr–Ni": 2.75, "Sn–Sn": 2.8}, "neighbours": {"Zr": "2 Ni at 2.75 Å, 11 Zr at 3.01 to 3.78 Å and 2 Sn at 3.02 Å", "Ni": "8 Zr at 2.75 Å and 2 Ni at 2.80 Å", "Sn": "2 Sn at 2.80 Å and 8 Zr at 3.02 Å"}, "lowest_mixture_of_other_formulas": [{"formula": "Zr6NiSn2", "space_group": "P-62m", "share_of_atoms": 0.75, "formation_energy_eV_per_atom": -0.483, "structure_is_from": "the Materials Project"}, {"formula": "Zr2Ni", "space_group": "I4/mcm", "share_of_atoms": 0.25, "formation_energy_eV_per_atom": -0.305, "structure_is_from": "the Materials Project"}], "energy_above_that_mixture_meV_per_atom": 87}, "notes_on_the_results": {"notes": ["The magnetic order is undecided, since the lowest states are too close to rank with confidence. DFT often gives a metal weak moments that the real one lacks, so this one's may not be real."]}, "run_times": {"relaxation_and_ground_state": ["The learned potential PET-OMat, first guess at the structure, which DFT may not use (12 atoms): 7 s on 4 vCPUs (Intel Xeon).", "r²SCAN single point, 6 runs (12 atoms): from 8 s (36 k-points, spin-polarised) to 41 s (128 k-points, spin-polarised, light settings) on 4 vCPUs (AMD EPYC), summing to 1.7 min.", "r²SCAN single point, 5 runs (spin-polarised): from 22 s (24 atoms, 64 k-points, light settings) to 31 s (24 atoms, 4×4×4 k-mesh, light settings) on 16 vCPUs, summing to 2.1 min.", "r²SCAN relaxation (12 atoms, 160 k-points, spin-polarised, 5 steps): 20 s on 16 vCPUs (Intel Xeon).", "r²SCAN single point with band energies (12 atoms, 360 k-points, bands at 108 k-points, spin-polarised): 26 s on 16 vCPUs (Intel Xeon).", "r²SCAN single point with density of states (12 atoms, 108 k-points, 864-point k-mesh for the density of states, spin-polarised): 19 s on 16 vCPUs (Intel Xeon).", "r²SCAN+SOC single point with density of states (12 atoms, 108 k-points, 864-point k-mesh for the density of states): 45 s on 16 vCPUs (Intel Xeon).", "Together these used 70 vCPU-minutes."]}}